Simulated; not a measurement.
{"material": "amorphous Al₇₃Zr₂₇ oxide", "family": "optical oxide films and glasses", "design": {"base": "Al", "second": "Zr", "second_percent": 27, "third": null, "third_percent": 0, "fourth": null, "fourth_percent": 0}, "nominal_atomic_percent": {"Al": 27.7, "O": 62.05, "Zr": 10.25}, "method": "One cell of this glass, which learned potentials quenched from the melt and DFT then relaxed. One cell's values scatter about the glass's. Springs kept the hot anions from pairing. So fast a quench leaves more disorder than a real glass has, and the composition may really crystallise or unmix. VASP then calculated the cells in r²SCAN+rVV10 at one k-point, without spin. A learned potential proposes how the ions follow a strain or a field, and directions in which it slides are pinned. That can leave one cell's modulus a fifth too high. The moduli are Voigt's averages, an upper bound. Neighbours are counted within 1.32 times the cation's usual distance to its three nearest anions, and their means are over the cations. The mean bond length averages each kind of bond's median. The formation energy is from the elements' crystals and molecules, with no correction. The electrons' responses are plain r²SCAN's. The spectrum is of independent electrons on a finer mesh, with the empty bands raised by HSE06's shift. Tauc's line is fitted where α is 30,000 to 200,000 per cm, and no gap is given where it ends well below the cells' lowest transitions. The index is at 633 nm, from ε∞ in a finite field, with that spectrum's dispersion.", "check_against_measurements": {"summary": "Against measurements on dense films and bulk glasses of oxides and oxynitrides, this method's mean error, and its root-mean-square error in a change, were: density 1% low and 5% (45 cases); Young's modulus 18% low and 21% (29 cases); index 1% high and 3% (34 cases); dielectric constant κ 3% low and 37% (76 cases); Tauc gap 13% low and 23% (31 cases, and 1 with no value). Over amorphous materials of all sorts, they were 1% high and 2% for 50 bond lengths, and 1% high and 13% for 53 coordination numbers. No formation energy or thermal conductivity was compared.", "properties": {"density": {"bar": "met", "least_change_taken_as_resolved": "12%"}, "Young's modulus": {"bar": "missed, with an error in a change of 21% (23% among films), against a bar of 11% and 64% for predicting no change", "least_change_taken_as_resolved": "26%"}, "refractive index": {"bar": "missed, with an error in a change of 4.1% among films, against a bar of 3.5% and 19% for predicting no change", "least_change_taken_as_resolved": "7%"}, "dielectric constant κ": {"bar": "missed, with an error in a change of 37% (45% among films), against a bar of 15% and 90% for predicting no change", "least_change_taken_as_resolved": "57%"}, "Tauc gap": {"bar": "missed, with an error in a change of 23%, against a bar of 9% and 39% for predicting no change", "least_change_taken_as_resolved": "26%"}, "mean bond length": {"bar": "missed, with an error in a change of 2.7% among films, against a bar of 2% and 22% for predicting no change", "least_change_taken_as_resolved": "4%"}, "mean coordination number": {"bar": "missed, with an error in a change of 13% (15% among films), against a bar of 10% and 69% for predicting no change", "least_change_taken_as_resolved": "17%"}}}, "atoms_in_the_cell": {"Al": 28, "O": 62, "Zr": 10}, "density_g_per_cm3": 3.916, "youngs_modulus_gpa": 145.309, "mean_coordination": 4.895, "mean_bond_length_angstrom": 1.898, "formation_energy_ev_per_atom": -3.335, "static_dielectric_constant": 13.073, "refractive_index": 1.843, "tauc_gap_ev": 5.508, "bulk_modulus_gpa": 123.201, "shear_modulus_gpa": 55.741, "electronic_dielectric_constant": 3.321, "hse06_gap_between_levels_at_gamma_ev": 5.553, "failures": [], "structure_from_the_learned_potential": {"cubic_cell_side_angstrom": 10.42, "positions_angstrom": {"Al": [[9.874, 2.734, 0.275], [1.601, 2.199, 5.52], [10.357, 2.959, 8.027], [8.149, 0.591, 1.108], [1.286, 8.755, 0.566], [0.534, 5.609, 9.868], [6.698, 8.384, 0.953], [5.269, 1.195, 2.127], [0.569, 3.954, 2.619], [2.713, 4.637, 8.361], [3.663, 7.419, 5.07], [7.697, 3.755, 2.59], [3.192, 5.245, 2.917], [4.162, 9.527, 7.433], [5.392, 4.605, 1.405], [7.32, 3.012, 9.808], [3.63, 4.697, 5.714], [3.754, 10.045, 0.327], [4.349, 8.48, 2.742], [3.697, 6.877, 10.209], [8.541, 6.223, 7.19], [7.307, 2.471, 6.656], [6.402, 0.038, 9.339], [7.362, 9.244, 6.801], [5.564, 3.044, 4.142], [3.696, 0.322, 4.678], [5.358, 6.738, 7.226], [6.219, 6.04, 9.627]], "O": [[6.062, 8.094, 2.552], [2.036, 0.302, 0.718], [9.01, 3.033, 9.174], [1.439, 5.442, 2.898], [4.332, 1.478, 0.56], [5.839, 2.995, 2.279], [9.624, 0.449, 3.872], [8.75, 7.201, 3.153], [5.197, 0.516, 8.22], [8.215, 9.3, 0.755], [4.18, 4.276, 4.086], [2.519, 6.03, 5.449], [7.446, 0.726, 6.264], [0.653, 3.328, 4.527], [4.142, 5.077, 7.36], [3.024, 8.294, 0.59], [5.706, 8.612, 7.123], [2.058, 0.921, 4.332], [7.373, 8.913, 4.949], [6.256, 4.37, 10.264], [7.392, 7.16, 10.317], [0.208, 9.368, 9.723], [7.758, 9.73, 8.54], [3.62, 6.938, 3.206], [8.254, 3.169, 1.052], [3.162, 8.101, 6.708], [7.54, 2.848, 4.209], [8.952, 3.171, 6.681], [0.409, 7.101, 0.623], [4.027, 9.049, 4.411], [5.706, 3.009, 5.929], [3.665, 0.562, 6.422], [2.359, 5.917, 9.575], [0.833, 2.034, 9.564], [0.815, 9.037, 2.231], [4.992, 6.27, 0.8], [9.607, 6.31, 8.823], [4.208, 10.09, 2.112], [9.33, 4.458, 3.042], [7.101, 1.293, 10.307], [3.574, 4.215, 1.48], [9.779, 1.193, 1.249], [2.935, 3.135, 6.224], [5.517, 9.382, 0.019], [3.085, 9.898, 8.912], [3.367, 3.118, 9.012], [0.412, 4.223, 0.673], [5.233, 6.609, 5.415], [6.888, 5.959, 7.915], [6.627, 5.232, 2.741], [8.617, 7.978, 7.2], [0.953, 4.403, 8.281], [7.827, 5.693, 5.478], [1.479, 2.5, 2.167], [0.772, 1.702, 7.016], [6.512, 2.738, 8.205], [4.823, 6.98, 8.903], [0.725, 9.223, 7.164], [4.935, 1.36, 3.944], [6.956, 0.558, 2.418], [0.865, 7.931, 4.541], [10.149, 5.813, 6.267]], "Zr": [[1.086, 7.432, 6.344], [8.935, 8.224, 9.365], [0.8, 0.59, 2.664], [2.608, 2.483, 0.44], [9.362, 4.335, 5.111], [0.204, 7.161, 2.807], [4.555, 2.292, 7.508], [7.758, 0.357, 4.284], [6.991, 6.889, 4.039], [1.251, 0.159, 8.443]]}}, "structure_relaxed_by_dft": {"cubic_cell_side_angstrom": 10.409, "positions_angstrom": {"Al": [[9.885, 2.717, 0.273], [1.607, 2.232, 5.493], [10.354, 2.964, 8.017], [8.148, 0.576, 1.12], [1.291, 8.799, 0.562], [0.533, 5.61, 9.844], [6.71, 8.364, 0.97], [5.27, 1.191, 2.133], [0.561, 3.975, 2.593], [2.715, 4.636, 8.365], [3.641, 7.412, 5.076], [7.706, 3.774, 2.576], [3.189, 5.246, 2.906], [4.162, 9.502, 7.437], [5.383, 4.576, 1.409], [7.325, 2.996, 9.812], [3.668, 4.721, 5.708], [3.767, 10.03, 0.338], [4.312, 8.474, 2.739], [3.693, 6.874, 10.222], [8.531, 6.21, 7.188], [7.307, 2.464, 6.68], [6.393, 0.038, 9.334], [7.362, 9.224, 6.807], [5.578, 3.055, 4.134], [3.689, 0.329, 4.676], [5.342, 6.722, 7.237], [6.216, 6.028, 9.631]], "O": [[6.026, 8.089, 2.549], [2.042, 0.286, 0.731], [9.005, 3.004, 9.16], [1.446, 5.453, 2.857], [4.347, 1.466, 0.554], [5.843, 2.978, 2.275], [9.61, 0.474, 3.888], [8.67, 7.25, 3.079], [5.196, 0.504, 8.204], [8.227, 9.276, 0.764], [4.193, 4.283, 4.072], [2.503, 6.015, 5.46], [7.443, 0.719, 6.28], [0.648, 3.342, 4.494], [4.147, 5.067, 7.375], [3.027, 8.284, 0.632], [5.699, 8.586, 7.105], [2.069, 0.953, 4.314], [7.364, 8.899, 4.961], [6.266, 4.356, 10.264], [7.397, 7.131, 10.33], [0.228, 9.375, 9.673], [7.744, 9.706, 8.541], [3.608, 6.933, 3.221], [8.272, 3.155, 1.061], [3.143, 8.093, 6.712], [7.56, 2.874, 4.19], [8.939, 3.17, 6.679], [0.393, 7.126, 0.583], [4.007, 9.041, 4.417], [5.727, 3.007, 5.923], [3.633, 0.55, 6.428], [2.363, 5.908, 9.584], [0.85, 2.026, 9.551], [0.776, 9.027, 2.226], [4.978, 6.236, 0.812], [9.598, 6.298, 8.809], [4.199, 10.096, 2.132], [9.324, 4.53, 3.026], [7.104, 1.28, 10.309], [3.566, 4.178, 1.484], [9.778, 1.167, 1.232], [2.965, 3.139, 6.187], [5.527, 9.37, 0.037], [3.091, 9.859, 8.92], [3.354, 3.097, 8.994], [0.393, 4.24, 0.66], [5.195, 6.563, 5.432], [6.882, 5.95, 7.915], [6.613, 5.221, 2.743], [8.632, 7.968, 7.195], [0.961, 4.404, 8.281], [7.822, 5.712, 5.466], [1.431, 2.502, 2.128], [0.775, 1.733, 6.985], [6.499, 2.726, 8.218], [4.821, 6.978, 8.915], [0.727, 9.249, 7.089], [4.942, 1.364, 3.957], [6.954, 0.539, 2.426], [0.814, 7.875, 4.503], [10.133, 5.786, 6.27]], "Zr": [[1.051, 7.421, 6.322], [8.943, 8.209, 9.366], [0.786, 0.582, 2.672], [2.613, 2.463, 0.44], [9.34, 4.329, 5.097], [0.148, 7.137, 2.753], [4.548, 2.285, 7.494], [7.739, 0.353, 4.299], [6.961, 6.888, 4.031], [1.275, 0.162, 8.379]]}}, "run_times": ["melt and quench on the learned potential PET-MAD-S 1.6, 6 runs (100 to 103 atoms): 7,394 to 10,707 s each on 4 vCPUs (AMD EPYC).", "r²SCAN+rVV10 relaxation in VASP, 6 runs (100 to 103 atoms): 240 to 901 s each on 16 vCPUs (AMD EPYC, Intel Xeon).", "r²SCAN response to a field in VASP, 4 runs (100 to 103 atoms): 666 to 1,485 s each on 16 vCPUs (AMD EPYC, Intel Xeon).", "r²SCAN+rVV10 force constants in VASP, 4 runs (100 to 103 atoms): 462 to 591 s each on 16 vCPUs (AMD EPYC, Intel Xeon).", "r²SCAN+rVV10 elastic constants in VASP, 6 runs (100 to 103 atoms): 531 to 1,202 s each on 16 vCPUs (AMD EPYC, Intel Xeon).", "HSE06 levels in VASP, 4 runs (100 to 103 atoms): 112 to 240 s each on 16 vCPUs (Intel Xeon).", "r²SCAN optical spectrum in VASP, 4 runs (100 to 103 atoms): 369 to 431 s each on 16 vCPUs (AMD EPYC, Intel Xeon)."]}